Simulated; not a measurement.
{"formula": "ThNiSi", "space_group": "I4_1md", "property": "Bader charges", "method": {"name": "r²SCAN, with Bader's analysis of the density", "program": "our DFT code", "known_error": "In our tests on over 100 crystals, our DFT code's and VASP's mean charges of an element differed by 0.01 e in the median, and by about 0.3 e at most, in perchlorates, where our DFT code's match a calculation with all the electrons."}, "notes": ["A Bader charge is not an oxidation state: in a salt it's usually smaller, and in an alloy it also counts how the atoms share the space.", "Our own script averages the atoms' charges, and gives any maximum of the density on a bond between two like atoms of a non-metal or metalloid to those atoms.", "Electrons between the atoms, as in an electride, count as an atom's unless the density has a maximum there.", "The values leave out spin–orbit coupling."], "values": {"mean_charges_e": {"Th": 1.74, "Ni": -0.89, "Si": -0.85}, "mean_basin_volumes_Å3": {"Th": 22.2, "Ni": 16.7, "Si": 19.3}}, "structure": {"cell": {"a": 4.085, "c": 13.956}, "sites": [["Th", "4a", 0, 0, 0], ["Ni", "4a", 0, 0, 0.4104], ["Si", "4a", 0, 0, 0.5801]], "relaxed_in": "r²SCAN", "starting_structure": "a calculated one from the Materials Project"}, "ground_state": {"method": "r²SCAN", "program": "our DFT code", "energy_above_hull_meV_per_atom": 0, "magnetic_order": "none"}, "run_times": {"this_property": ["Our DFT code, r²SCAN single point with Bader charges (6 atoms, 800 k-points): 24 s on 4 vCPUs (AMD EPYC)."]}}